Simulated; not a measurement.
{"formula": "MgMn2O4", "space_group": "Cc", "property": "band gap and magnetic moments under pressure", "method": {"name": "r²SCAN+U (U = 1.7 eV on Mn), from cells of slightly less and more volume with the shape and atoms relaxed, at 0 K", "program": "dft", "known_error": "In our tests of r²SCAN on nine mostly stiff crystals without moments, the gap's dE/d ln V was on average 1.0 eV from the measured one and its dE/dP 7 meV per GPa, though a soft crystal's error per GPa can be many times that, and those tests say nothing of a magnet's slopes."}, "notes": ["The remaining notes are on the crystal's structure and ground state.", "In our tests on oxides, the gap in r²SCAN with a U missed measured ones by 0.5 eV on average, and was about as often too wide as too narrow.", "r²SCAN+U can choose the wrong magnetic order, or give one to a crystal that really has none."], "caution": "Some of these results are doubtful; see the notes after them.", "structure": {"cell": {"a": 10.319, "b": 5.973, "c": 10.408, "beta": 110.48}, "sites": [["Mg", "4a", 0, 0.2437, 0], ["Mg", "4a", 0.0737, 0.2493, 0.6878], ["Mn", "4a", 0.1493, 0.2563, 0.3767], ["Mn", "4a", 0.3249, 0.0013, 0.1879], ["Mn", "4a", 0.3253, 0.2427, 0.9384], ["Mn", "4a", 0.3253, 0.4995, 0.6881], ["O", "4a", 0.2027, 0.2169, 0.0731], ["O", "4a", 0.2153, 0.2472, 0.5858], ["O", "4a", 0.2167, 0.0208, 0.8057], ["O", "4a", 0.2195, 0.4669, 0.8098], ["O", "4a", 0.4306, 0.472, 0.0651], ["O", "4a", 0.4335, 0.018, 0.0691], ["O", "4a", 0.4348, 0.2488, 0.2933], ["O", "4a", 0.4442, 0.2153, 0.8022]], "relaxed_in": "r²SCAN+U (U = 1.7 eV on Mn)", "starting_structure": "a calculated one from the Alexandria database"}, "values": {"gap_slope_with_pressure_meV_per_GPa": 4.6, "gap_slope_with_log_volume_eV": -0.75, "least_direct_gap_slope_with_log_volume_eV": -0.76, "log_moment_slope_with_log_volume": 0.23, "hydrostatic_bulk_modulus_GPa": 164}, "measured": ["Measured on MgMn2O4 (tetragonal spinel, I41/amd): bulk modulus 155.1 GPa (high-pressure synchrotron powder XRD).", "Measured on MgMn2O4 (tetragonal spinel, I41/amd): bulk modulus 156 GPa (high-pressure synchrotron powder XRD)."], "ground_state": {"method": "r²SCAN+U", "program": "dft", "energy_above_hull_meV_per_atom": 18, "band_gap_eV": 0.94, "magnetic_order": "antiferromagnetic"}, "notes_on_the_results": {"notes": ["With 2% less and more volume (steps of 0.02 in ln V), and the shape and atoms relaxed, in the same magnetic order, the pressure changes by +3.43 and −3.14 GPa, which is a bulk modulus of 164 GPa. Each 1% of volume changes a by 0.37%, b by 0.32% and c by 0.32%, and the angles too.", "The r²SCAN+U gap changes by +15 meV when squeezed and by −15 meV when stretched, so dE/d ln V is −0.75 eV and dE/dP is 4.6 meV per GPa.", "The gap stays direct, so the least direct gap has nearly the same slope.", "The integral of the spin density's size, which is 1.18 μB per atom, changes by −0.45% when squeezed and by +0.47% when stretched, so d ln m/d ln V is 0.23.", "A slope of under 1 eV in the volume is within the method's error, so even its sign is unsure.", "The remaining notes are on the crystal's structure and ground state.", "The crystal lies 18 meV per atom above another structure of this formula, a measured one (COD 1528844) in space group I4_1/amd."]}, "run_times": {"this_property": ["r²SCAN+U relaxation in a fixed cell, 7 runs (56 atoms, 80 k-points, spin-polarised): from 3.6 min (2 steps) to 15 min (5 steps) on 16 vCPUs (Intel Xeon), summing to 51 min.", "r²SCAN+U single point with band energies, 3 runs (56 atoms, 80 k-points, bands at 25 k-points, spin-polarised): 82 s to 4.2 min each on 16 vCPUs (Intel Xeon), summing to 7.5 min.", "Together these used 16 vCPU-hours."]}}